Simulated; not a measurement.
{"formula": "Nb2VB6", "space_group": "P6/mmm", "property": "optical response and colour of a metal", "method": {"name": "r²SCAN", "program": "dft", "known_error": "In our tests on 21 metals, its reflectance near 633 nm missed the measured one by 4 percentage points in the median, but by 19 to 28 in copper, TiN and AuAl₂, and in an earlier test by 38 in VN."}, "notes": ["The spectrum is that of independent particles, without local fields or spin–orbit coupling. The free electrons' damping isn't calculated, but taken as 0.1 eV. The transitions between bands are smeared by 0.1 eV, and their lifetimes, which would smooth peaks and dips, are left out.", "A reflectance is a flat surface's at normal incidence, and the colour is that of its mirror reflection in daylight. They and ε are means over polarisations. The film is free-standing and has that mean ε, and the sunlight is AM1.5G. The sphere is far smaller than the wavelength, and a value for a range is a mean over photon energy.", "The lowest plasmon is taken as the first energy at which ε₁ rises through zero with an ε₂ under 2, or under 5 if that zero is sharp. The strongest peak of energy loss can lie far higher. Over 8 eV ε₁ often grazes zero, so the plasmon can be many eV wide, and another zero could have counted. Its energy hasn't been tested against measurement."], "values": {"unscreened_plasma_energy_of_free_electrons_eV": 6.69, "least_unscreened_plasma_energy_over_polarisations_eV": 6.14, "polarisation_of_plasmon_and_onset": "across c", "lowest_plasmon_eV": 23.63, "interband_onset_eV": null, "reflectance_percent": {"450 nm": 52, "550 nm": 64, "633 nm": 70, "650 nm": 71}, "permittivity_at_633_nm": {"ε1": -13, "ε2": 16}, "interband_ε2": {"0.5 eV": 119, "0.75 eV": 65, "1 eV": 42, "1.25 eV": 30, "1.5 eV": 23, "2 eV": 15, "3 eV": 8.4, "5 eV": 9.4}, "plasmonic_quality_−ε1/ε2_at_633_nm": 0.82, "colour_CIELAB": {"L*": 84, "a*": 0, "b*": 11, "C*": 11}, "sunlight_absorbed_by_an_opaque_piece_percent": 29, "daylight_through_a_10_nm_film_percent": 28, "width_of_hyperbolic_range_eV": 0.0, "absorption_of_a_small_sphere_in_water_um2_per_um3": {"400 to 700 nm": 21, "700 to 1350 nm": 3.1}, "mean_interband_ε2_from_800_to_2500_nm": 50}, "structure": {"cell": {"a": 3.066, "c": 9.666}, "sites": [["Nb", "2e", 0, 0, 0.3261], ["V", "1a", 0, 0, 0], ["B", "2d", "1/3", "2/3", 0.5], ["B", "4h", "1/3", "2/3", 0.1532]], "relaxed_in": "r²SCAN", "starting_structure": "a calculated one, made by putting other elements into a structure from the Materials Project or the Crystallography Open Database and relaxing it with the learned potential PET-OMat"}, "ground_state": {"method": "r²SCAN", "program": "dft", "energy_above_hull_meV_per_atom": 14, "magnetic_order": "none"}, "notes_on_the_results": {"notes": ["The free electrons' plasma energy is 6.69 eV (6.9 across c and 6.1 along c). The plasmon is given for light polarised across c, where the crystal conducts best. That polarisation's ε₁ first rises through zero at 3.06 eV, but with an ε₂ of 7.9 that is too damped to count as a plasmon. The lowest zero that is sharp, or has little loss, is the plasmon at 23.63 eV.", "For light polarised across c, the ε₂ of the transitions between bands is already over 1 at 0.3 eV, the lowest energy that is looked at, so no onset is given. A clear window, in which it stays under 1 just above the plasmon, is looked for only where the plasmon lies under 5 eV.", "At 633 nm, depending on the polarisation, it reflects 69% across c and 72% along c, a contrast of 3 points.", "The absorption of a small sphere of it in water has no strong, clear peak between 0.5 and 5 eV, but rises to 43 μm² per μm³ by 5 eV. The sphere's plasmon needs ε₁ near −3.5 and a small ε₂.", "From 5.26 eV to 6.76 eV, ε₁ is negative for one polarisation and positive for another, and that is the widest of several such stretches. But to count as hyperbolic it has to be larger in size than ε₂ in both, and no such range is 0.05 eV wide. Within that stretch it comes nearest at 6.44 eV, where ε is 2.8 + 9.8i across c and −1.3 + 8.1i along c."]}, "run_times": {"this_property": ["r²SCAN single point with independent-particle optics (9 atoms, 980 k-points, 76 bands, k·p interpolation between the k-points): 34 s on 4 vCPUs (AMD EPYC)."]}}